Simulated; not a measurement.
{"formula": "Fe3O4", "space_group": "Fd-3m", "property": "the optical frequencies, with the atoms that move in each", "method": {"name": "lattice dynamics at Γ, starting from the crystal as relaxed in vdW-DF2", "program": "VASP 6.6.1", "run_in": "vdW-DF2", "as_run": ["VASP calculated the vibrations at Γ from displacements in vdW-DF2, for the relaxed crystal, in its magnetic order."], "in_general": "The harmonic frequencies at the zone centre of the primitive cell are calculated in the ground state's own method and magnetic order, for a metal or an insulator. They leave out the longitudinal shift, anharmonicity and the rest of the zone, so they can't show that a crystal is stable. Against 15 or more crystals' measurements, r²SCAN's and HSE06's highest frequency was typically 2 or 3% off, more if soft. Our DFT code gives the force constants, or VASP the forces on displaced atoms, from which our own scripts take them. The scripts impose the crystal's symmetry and the acoustic sum rule, and find the modes.", "caveats": ["The ground state's runs didn't search the filling of the open d or f shell, so a state of lower energy, perhaps with a gap, may have been missed."]}, "notes": ["VASP calculated the vibrations at Γ from displacements in vdW-DF2, for the relaxed crystal, in its magnetic order."], "structure": {"origin_choice": 2, "cell": {"a": 8.542}, "sites": [["Fe", "8a", 0.125, 0.125, 0.125], ["Fe", "16d", 0.5, 0.5, 0.5], ["O", "32e", 0.2546, 0.2546, 0.2546]], "relaxed_in": "vdW-DF2", "starting_structure": "a measured one from the Crystallography Open Database"}, "values": {"lowest_optical_vibration_at_Γ_in_cm⁻¹": 126, "highest_vibration_at_Γ_without_the_longitudinal_shift_in_cm⁻¹": 571}, "notes_on_the_results": {"notes": ["Optical vibrations at Γ in cm⁻¹, each with the element that has the largest share of its kinetic energy: 126 (×3, 95% Fe), 163 (×3, 91% Fe), 168 (×2, 100% Fe), 191 (×3, 75% Fe), 226 (×2, 100% O), 248 (×3, 100% O), 290 (98% Fe), 293 (×3, 75% O), 312 (×3, 99% Fe), 325 (×3, 95% O), 383 (×3, 85% O), 411 (×2, 100% O), 479 (×3, 91% O), 494 (×3, 88% O), 561 (100% O), 571 (98% O).", "Each element's frequency in cm⁻¹, if one of its atoms moved in every primitive cell, all in step, with the other atoms held, as a root mean square over sites and directions: Fe 228 and O 378. The root mean square of all the frequencies at Γ, with the three acoustic ones as zero, is 323 cm⁻¹."]}, "run_times": {"this_calculation": ["VASP, vdW-DF2 forces in one displaced cell for Γ phonons, 4 runs (14 atoms, 8×8×8 k-mesh, spin-polarised): 11 to 32 min each on 16 vCPUs (AMD EPYC), summing to 91 min."]}}